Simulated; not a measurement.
{"formula": "Ba2Pd4Sn3Sb", "space_group": "P-4m2", "property": "plasma frequency and Fermi velocity", "method": {"name": "r²SCAN", "program": "The DFT code and BoltzTraP2 26.3.1", "known_error": "In our tests on 28 metals, its plasma frequencies missed the measured ones by 13% in the median and were mostly too high, most of all in the magnets Fe and FeSn, at 1.7 and 2.6 times the measured."}, "notes": ["BoltzTraP2 interpolated the bands from 550 irreducible k-points. The sums over the Fermi surface are at 300 K, without spin–orbit coupling. The plasma frequency is Drude's, unscreened. All electrons are taken to have one mean free path λ, which isn't calculated. Correlations that make electrons heavier are left out."], "values": {"plasma_frequency_eV": 3.8, "rms_fermi_velocity_1e5_m_per_s": 5.1, "resistivity_times_mean_free_path_1e-16_ohm_m2": 19.2, "lowest_plasma_frequency_eV": 2.31, "highest_plasma_frequency_eV": 4.35, "resistivity_times_mean_free_path_along_best_axis_1e-16_ohm_m2": 14.4, "resistivity_times_mean_free_path_along_worst_axis_1e-16_ohm_m2": 59.1}, "structure": {"cell": {"a": 4.832, "c": 10.551}, "sites": [["Ba", "2g", 0, 0.5, 0.249], ["Pd", "1a", 0, 0, 0], ["Pd", "1b", 0.5, 0.5, 0], ["Pd", "2g", 0, 0.5, 0.6258], ["Sn", "1c", 0.5, 0.5, 0.5], ["Sn", "2g", 0, 0.5, 0.8867], ["Sb", "1d", 0, 0, 0.5]], "relaxed_in": "r²SCAN", "starting_structure": "a calculated one from the Alexandria database"}, "ground_state": {"method": "r²SCAN", "program": "dft", "energy_above_hull_meV_per_atom": 18, "magnetic_order": "none"}, "notes_on_the_results": {"notes": ["The plasma frequency is 4.35 eV in the ab plane and 2.31 along c, with a root mean square of 3.80. On their own k-mesh, these sums have 0.52 states per eV and atom at the Fermi level.", "The resistivity times λ is 14.4 × 10⁻¹⁶ Ω m² in the ab plane and 59.1 along c, with a harmonic mean of 19.2."]}, "run_times": {"this_property": ["r²SCAN single point with band energies (10 atoms, 192 k-points, bands at 40 k-points): 27 s on 4 vCPUs (AMD EPYC).", "r²SCAN single point with band energies, 6 runs (10 atoms, 192 k-points): from 15 s (bands at 93 k-points) to 49 s (bands at 320 k-points) on 16 vCPUs, summing to 3.5 min.", "BoltzTraP2, band interpolation and Boltzmann transport, 4 runs (10 atoms): from 6 s (7 bands, 228 irreducible k-points) to 9 s (7 bands, 550 irreducible k-points) on 4 vCPUs (AMD EPYC), summing to 29 s.", "Together these used 59 vCPU-minutes."]}}